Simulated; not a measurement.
{"formula": "Ni2RhTe4", "space_group": "P-1", "property": "Bader charges", "method": {"name": "r²SCAN, with Bader's analysis of the density", "program": "our DFT code", "known_error": "In our tests on over 100 crystals, our DFT code's and VASP's mean charges of an element differed by 0.01 e in the median, and by about 0.3 e at most, in perchlorates, where our DFT code's match a calculation with all the electrons."}, "notes": ["A Bader charge is not an oxidation state: in a salt it's usually smaller, and in an alloy it also counts how the atoms share the space.", "Our own script averages the atoms' charges, and gives any maximum of the density on a bond between two like atoms of a non-metal or metalloid to those atoms.", "Electrons between the atoms, as in an electride, count as an atom's unless the density has a maximum there.", "The values leave out spin–orbit coupling."], "caution": "The crystal's structure or ground state is in some doubt; see the notes after the results.", "structure": {"cell": {"a": 4.166, "b": 6.328, "c": 6.373, "alpha": 66.85, "beta": 78.49, "gamma": 85.25}, "sites": [["Ni", "2i", 0.4011, 0.3349, 0.4318], ["Rh", "1a", 0, 0, 0], ["Te", "2i", 0.066, 0.4504, 0.7559], ["Te", "2i", 0.4198, 0.0322, 0.257]], "relaxed_in": "r²SCAN", "starting_structure": "a calculated one from the Alexandria database"}, "values": {"mean_charges_e": {"Ni": 0.07, "Rh": -0.17, "Te": 0.01}, "mean_basin_volumes_Å3": {"Ni": 13.6, "Rh": 18.0, "Te": 26.6}}, "ground_state": {"method": "r²SCAN", "program": "our DFT code", "energy_above_hull_meV_per_atom": 25, "magnetic_order": "none"}, "notes_on_the_results": {"notes": ["The remaining notes are on the crystal's structure and ground state.", "Another structure of this formula, one built by analogy with a form of Ni₂RhS₄, in space group Imma, lies 22 meV per atom below the crystal."]}, "run_times": {"this_property": ["Our DFT code, r²SCAN single point with Bader charges (7 atoms, 588 k-points): 19 s on 16 vCPUs (AMD EPYC)."]}}